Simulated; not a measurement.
{"formula": "PuHfCl6", "space_group": "C2/m", "property": "relaxed structure and formation energy", "method": {"name": "r²SCAN+rVV10", "program": "dft", "known_error": "On compounds of Pa to Cm in our tests, with or without rVV10, it missed over 50 measured formation enthalpies by 0.07 to 0.08 eV per atom and 147 volumes by 2.2% on average."}, "notes": ["A learned potential took the relaxation's first steps, and DFT finished it. No distortion of lower symmetry was looked for, except any that an order of spins or orbitals brings, so the crystal may be unstable against one.", "The values with spin–orbit coupling rest on a further run, with no atom moved and the spins started along c. All the others leave it out. With Pa to Cm we haven't tested the coupling's effect on the formation energy against measurement, and it can differ much between functionals and between programs.", "The hull is built from a list of measured and predicted phases of these elements, in the same method. Most of those were relaxed by a learned potential and then loosely by DFT, which in a few left the potential's cell as it was.", "In our tests the cohesive energies of 22 transition metals missed by 0.4 eV per atom on average, and a compound carries its elements' errors in proportion.", "In our tests the cohesive energies of Th to Cm missed by up to 1 eV per atom.", "The density takes Pu's mass number as 244.", "A label such as Cl1 counts that element's sites, in the structure's order.", "Our list of phases has no other structure of this formula, so none was compared.", "A partly filled 5f shell has several states in r²SCAN, and a calculation can end in one that is up to 0.1 eV per atom above the lowest, with another gap and another ranking of the magnetic orders. In our tests, r²SCAN's volumes for metals with moments on plutonium ran from 6% too small to 10% too large.", "The moments on plutonium are the spins alone, without the orbital moment, which opposes the spin and is usually as large or larger. The real moments on plutonium, and their order, may be quite different, and in many such metals they vanish. With five 5f electrons plutonium's real moment is about 1 μB at most, and with six it is zero, so a larger spin here doesn't mean a larger real moment.", "Plutonium has no stable isotope, so this crystal is radioactive.", "Without a U, r²SCAN+rVV10 can turn an insulating oxide or halide with moments into a metal.", "r²SCAN+rVV10 can give a metal moments that are too large, or that the real one lacks, and can choose the wrong order."], "caution": "Some of these results are doubtful; see the notes after them.", "structure": {"cell": {"a": 6.635, "b": 10.734, "c": 6.429, "beta": 106.89}, "sites": [["Pu", "2a", 0, 0, 0], ["Hf", "2d", 0, 0.5, 0.5], ["Cl", "4i", 0.2461, 0, 0.712], ["Cl", "8j", 0.206, 0.3356, 0.7417]], "relaxed_in": "r²SCAN+rVV10", "before_relaxation": {"source": "a calculated one from the Alexandria database", "space_group": "C2/m", "cell": {"a": 6.612, "b": 12.418, "c": 6.549, "beta": 106.67}, "sites": [["Pu", "2a", 0, 0, 0], ["Hf", "2d", 0, 0.5, 0.5], ["Cl", "4i", 0.2605, 0, 0.7284], ["Cl", "8j", 0.2188, 0.3576, 0.7282]]}}, "values": {"formation_energy_eV_per_atom": -2.224, "energy_above_hull_meV_per_atom": 66, "cohesive_energy_eV_per_atom": 4.51, "band_gap_eV": 0.0, "states_at_fermi_level_per_eV_per_atom": 0.2, "unenhanced_sommerfeld_coefficient_mJ_per_K2_per_mol_of_atoms": 0.46, "density_g_per_cm3": 4.82, "volume_Å3_per_atom": 27.38, "magnetic_order": "ferromagnetic", "kind_of_order_is_decided_in_this_method": false, "net_moment_μB_per_formula_unit": 6.0, "formation_energy_with_spin_orbit_eV_per_atom": -2.191, "band_gap_with_spin_orbit_eV": 0.0, "states_at_fermi_level_with_spin_orbit_per_eV_per_atom": 0.2, "dimensions_of_bonding": 2, "is_polar": false, "nearest_neighbours_Å": {"Hf–Cl": 2.46, "Pu–Cl": 2.79}, "neighbours": {"Pu": "6 Cl (4 at 2.79 and 2 at 2.80 Å) [PuCl₆ octahedron, angles 78 to 102°]", "Hf": "6 Cl (2 at 2.46 and 4 at 2.48 Å) [HfCl₆ octahedron]", "Cl1": "1 Hf at 2.46 Å and 1 Pu at 2.80 Å", "Cl2": "1 Hf at 2.48 Å and 1 Pu at 2.79 Å"}, "shortest_distances_of_other_pairs_Å": {"Pu–Hf": 3.89}, "lowest_mixture_of_other_formulas": [{"formula": "HfCl4", "space_group": "P2/c", "share_of_atoms": 0.521, "formation_energy_eV_per_atom": -2.168, "structure_is_from": "the Materials Project"}, {"formula": "Pu2Cl5", "space_group": "C2/c", "share_of_atoms": 0.438, "formation_energy_eV_per_atom": -2.505, "structure_is_from": "OQMD"}, {"formula": "HfCl", "space_group": "R-3m", "share_of_atoms": 0.042, "formation_energy_eV_per_atom": -1.532, "structure_is_by_analogy": true}], "energy_above_that_mixture_meV_per_atom": 66}, "notes_on_the_results": {"notes": ["The states at the Fermi level are averaged over about 0.1 eV. Its bands overlap so little that this average may be what gives it most of them, so they and the Sommerfeld coefficient are only rough.", "Through its 6 Cl, Pu shares edges with 2 Hf, and corners with 2 Hf. Through its 6 Cl, Hf shares edges with 2 Pu, and corners with 2 Pu.", "The strongest bonds, judged by their lengths, form layers, and the shortest contact between those is Cl–Cl at 3.62 Å.", "The formation energy is relative to distorted δ-Pu (not its usual form, antiferromagnetic in r²SCAN+rVV10, unlike the real metal), hcp Hf and Cl₂ molecules.", "The magnetic order is undecided, since the lowest states are too close to rank with confidence.", "It has no gap, as the valence and conduction bands overlap, by at least 0.05 eV. DFT can miss strong correlation in the 5f bands of plutonium, so the real states at the Fermi level may be quite different.", "With spin–orbit coupling it has no gap, as the valence and conduction bands, of both spins together, overlap by at least 0.05 eV. Without it there is none, as they overlap by at least 0.05 eV. The two overlaps come from different k-points, so a change in them needn't all be the coupling's."]}, "run_times": {"relaxation_and_ground_state": ["The learned potential PET-OMat, first guess at the structure, which DFT may not use (8 atoms): 6 s on 4 vCPUs (AMD EPYC).", "r²SCAN+rVV10 single point, 7 runs (8 atoms, spin-polarised): from 40 s (84 k-points, light settings) to 61 s (36 k-points) on 4 vCPUs (Intel Xeon), summing to 5.6 min.", "r²SCAN+rVV10 single point, 11 runs (spin-polarised, light settings): from 14 s (16 atoms, 48 k-points) to 88 s (16 atoms, 64 k-points) on 16 vCPUs (Intel Xeon), summing to 4.9 min.", "r²SCAN+rVV10 relaxation, 5 runs (spin-polarised): from 70 s (8 atoms, 192 k-points, 2 steps) to 8.2 min (32 atoms, 120 k-points, 2 steps) on 16 vCPUs (Intel Xeon), summing to 19 min.", "r²SCAN+rVV10 single point with band energies, 5 runs (8 atoms, 480 k-points, spin-polarised): from 49 s (bands at 30 k-points) to 1.9 min (bands at 301 k-points) on 16 vCPUs (Intel Xeon), summing to 6.8 min.", "r²SCAN+rVV10 single point with density of states (8 atoms, 84 k-points, 672-point k-mesh for the density of states, spin-polarised): 34 s on 16 vCPUs (Intel Xeon).", "r²SCAN+rVV10+SOC single point with density of states (8 atoms, 84 k-points, 672-point k-mesh for the density of states): 2.3 min on 16 vCPUs (Intel Xeon).", "r²SCAN+rVV10+SOC single point with band energies (8 atoms, 84 k-points, bands at 17 k-points): 2.1 min on 16 vCPUs (Intel Xeon).", "Together these used 9.9 vCPU-hours."]}}